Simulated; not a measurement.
{"formula": "GdRe4Si2", "space_group": "Pnnm", "property": "pair of antisites", "of": {"defect": "Re and Si on each other's sites", "charge": 0}, "method": {"name": "r²SCAN supercell, relaxed in a fixed cell", "program": "dft", "known_error": "It wasn't checked against measurement; in our tests larger cells changed it by up to 0.52 eV, and may change it by more where the two atoms aren't neighbours or leave their sites."}, "notes": ["Two nearby atoms of unlike elements, from among Gd, Re and Si, were exchanged in an antiferromagnetic supercell of 84 atoms that repeats every 10.9 Å, and all atoms were relaxed in the fixed cell.", "An element's sites are numbered in the order in which the structure lists them.", "The values leave out spin–orbit coupling.", "The remaining notes are on the crystal's structure and ground state.", "r²SCAN can choose the wrong magnetic order in a metal."], "caution": "The crystal's structure or ground state is in some doubt; see the notes after the results.", "structure": {"cell": {"a": 7.13, "b": 7.614, "c": 4.144}, "sites": [["Gd", "2a", 0, 0, 0], ["Re", "4g", 0.1541, 0.3946, 0], ["Re", "4g", 0.4193, 0.1598, 0], ["Si", "4g", 0.2763, 0.6952, 0]], "relaxed_in": "r²SCAN", "starting_structure": "a calculated one from the Materials Project"}, "values": {"energy_to_exchange_two_nearby_atoms_eV": 2.98}, "ground_state": {"method": "r²SCAN", "program": "dft", "energy_above_hull_meV_per_atom": 0, "magnetic_order": "antiferromagnetic", "kind_of_order_is_decided_in_this_method": false}, "notes_on_the_results": {"notes": ["The cheapest pair that stays exchanged is Re2–Si (2.51 Å), whose exchange takes 2.98 eV.", "The mean distance to the atoms that were nearest to each site goes from 2.59 to 2.58 Å with Si on Re2's site (5 Re and 2 Si, which end at 2.49 to 2.66 Å) and from 2.52 to 2.56 Å with Re on Si's site (5 Re and 1 Si).", "A learned potential (PET-OMat) gave DFT its first guesses, and found no other low minimum by pushing the atoms around this pair, leaving aside any in which it goes back. Also relaxed: Re1–Si (2.62 Å), 0.04 eV higher; Re1–Si (2.45 Å), 0.06 eV higher; Re2–Si (2.44 Å), 0.29 eV higher; Gd–Si (5.65 Å) from a pushed guess, 5.26 eV higher; Gd–Si (5.66 Å) from its first guess, 6.34 eV higher; Gd–Si (5.14 Å) from its first guess, 6.40 eV higher; Gd–Si (5.66 Å) from a pushed guess, 6.48 eV higher; Gd–Si (5.65 Å) from its first guess, 6.52 eV higher; Gd–Si (5.14 Å) from a pushed guess, 6.99 eV higher. Part of that comparison is only on the relaxation's coarser k-points. Gd–Si (3.04 Å) and Gd–Si (3.01 Å) don't count, since on relaxing one of the two atoms goes back to its own site. Further pairs were relaxed only with that potential, which puts Gd–Re1 (3.20 Å), Gd–Re1 (3.32 Å), Gd–Re2 (3.37 Å) and Gd–Re2 (3.23 Å) higher, though it can misrank them.", "The remaining notes are on the crystal's structure and ground state.", "The crystal's relaxation began in space group P4_2/mnm with 14 atoms in the primitive cell, and didn't keep that symmetry.", "The magnetic order is undecided, since the lowest states are too close to rank with confidence.", "The pattern of the opposed spins is in doubt, since the order that was lowest in rougher runs seems to lack a change of structure by which the ground state gained."]}, "run_times": {"this_property": ["The learned potential PET-OMat, relaxations of a supercell with an antisite pair, 2 runs (84 atoms): 58 s (3 defect positions) and 60 s (10 defect positions) on 16 vCPUs (AMD EPYC).", "r²SCAN relaxation in a fixed cell, 17 runs (84 atoms, 12 k-points, spin-polarised): from 2.0 min (2 steps) to 17 min (24 steps) on 16 vCPUs (AMD EPYC), summing to 91 min.", "r²SCAN single point, 18 runs (spin-polarised): from 16 s (28 atoms, 36 k-points) to 5.2 min (28 atoms, 360 k-points) on 16 vCPUs (AMD EPYC), summing to 46 min.", "r²SCAN single point, 4 runs (84 atoms, 120 k-points, spin-polarised): 14 to 16 min each on 32 vCPUs (Intel Xeon), summing to 60 min.", "Together these used 69 vCPU-hours.", "Its runs, timed or not, include those on the perfect crystal."]}}